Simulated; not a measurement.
{"formula": "Nb4SnB3", "space_group": "P6_3/mmc", "property": "relaxed structure and formation energy", "method": {"name": "r²SCAN", "program": "dft", "known_error": "On alloys and other crystals with few anions or none in our tests, it missed measured formation enthalpies by 0.05 eV per atom and volumes by 1.5% on average. Its competing phases and elements may have used any of our builds. Put on one zero, their energies agreed within 0.13 meV per atom in nine of ten, but about one magnetic run in fifty ended in another state."}, "notes": ["A learned potential took the relaxation's first steps, and DFT finished it. No distortion of lower symmetry was looked for, except any that an order of spins or orbitals brings, so the crystal may be unstable against one.", "The values with spin–orbit coupling rest on a further run, with no atom moved. All the others leave it out.", "The hull is built from a list of measured and predicted phases of these elements, in the same method. Most of those were relaxed by a learned potential and then loosely by DFT, which in a few left the potential's cell as it was.", "In our tests the cohesive energies of 22 transition metals missed by 0.4 eV per atom on average, and a compound carries its elements' errors in proportion.", "The states at the Fermi level are averaged over about 0.1 eV.", "A label such as Nb1 counts that element's sites, in the structure's order.", "Our list of phases has no other structure of this formula, so none was compared.", "r²SCAN puts grey tin, the reference for Sn, about 0.1 eV per atom too far below white tin, the metal (against the real difference in Mehl et al., arXiv:2010.07168). So a metal's formation energy can be about 0.1 eV too high for each Sn atom, as our fit to measured intermetallics also finds, with a wide scatter. That changes its energy above the hull only where elemental Sn is a competing phase."], "values": {"formation_energy_eV_per_atom": -0.589, "energy_above_hull_meV_per_atom": 91, "cohesive_energy_eV_per_atom": 6.53, "band_gap_eV": 0.0, "states_at_fermi_level_per_eV_per_atom": 0.23, "unenhanced_sommerfeld_coefficient_mJ_per_K2_per_mol_of_atoms": 0.53, "density_g_per_cm3": 7.58, "volume_Å3_per_atom": 14.32, "magnetic_order": "none", "formation_energy_with_spin_orbit_eV_per_atom": -0.589, "band_gap_with_spin_orbit_eV": 0.0, "states_at_fermi_level_with_spin_orbit_per_eV_per_atom": 0.23, "dimensions_of_bonding": 3, "is_polar": false, "nearest_neighbours_Å": {"Nb–B": 2.24, "Nb–Sn": 2.96}, "neighbours": {"Nb1": "3 B at 2.24 Å, 3 Sn at 2.96 Å and 9 Nb (3 at 3.19 and 6 at 3.29 Å)", "Nb2": "6 B (3 at 2.29 and 3 at 2.34 Å) and 12 Nb (3 at 3.19, 3 at 3.20 and 6 at 3.29 Å) [NbB₆ octahedron]", "Sn": "6 Nb at 2.96 Å and 6 Sn at 3.29 Å [anticuboctahedron]", "B1": "6 Nb at 2.29 Å", "B2": "6 Nb (3 at 2.24 and 3 at 2.34 Å)"}, "lowest_mixture_of_other_formulas": [{"formula": "NbB", "space_group": "Cmcm", "share_of_atoms": 0.75, "formation_energy_eV_per_atom": -0.851, "structure_is_from": "the Materials Project"}, {"formula": "Nb6Sn5", "space_group": "Immm", "share_of_atoms": 0.196, "formation_energy_eV_per_atom": -0.183, "structure_is_from": "the Materials Project"}, {"formula": "NbSn2", "space_group": "Fddd", "share_of_atoms": 0.054, "formation_energy_eV_per_atom": -0.114, "structure_is_from": "the Materials Project"}], "energy_above_that_mixture_meV_per_atom": 91}, "structure": {"cell": {"a": 3.285, "c": 24.518}, "sites": [["Nb", "4e", 0, 0, 0.1571], ["Nb", "4f", "1/3", "2/3", 0.0526], ["Sn", "2c", "1/3", "2/3", 0.25], ["B", "2a", 0, 0, 0], ["B", "4f", "1/3", "2/3", 0.6085]], "relaxed_in": "r²SCAN", "before_relaxation": {"source": "a calculated one from the Open Quantum Materials Database", "space_group": "P6_3/mmc", "cell": {"a": 3.289, "c": 24.635}, "sites": [["Nb", "4e", 0, 0, 0.1573], ["Nb", "4f", "1/3", "2/3", 0.0527], ["Sn", "2c", "1/3", "2/3", 0.25], ["B", "2a", 0, 0, 0], ["B", "4f", "1/3", "2/3", 0.6082]]}}, "notes_on_the_results": {"notes": ["The formation energy is relative to bcc Nb, grey Sn and α-rhombohedral B.", "No lower state came from starting with parallel spins.", "Its electrons could fill whole bands, but these overlap the next by at least 1.82 eV."]}, "run_times": {"relaxation_and_ground_state": ["The learned potential PET-MAD, first guess at the structure, which DFT may not use (16 atoms): 20 s on 4 vCPUs (AMD EPYC).", "r²SCAN single point, 5 runs (16 atoms): from 15 s (49 k-points, spin-polarised) to 34 s (242 k-points, spin-polarised, light settings) on 4 vCPUs (Intel Xeon), summing to 1.8 min.", "r²SCAN relaxation (16 atoms, 242 k-points, 5 steps): 7 s on 16 vCPUs (AMD EPYC).", "r²SCAN single point with band energies (16 atoms, 288 k-points, bands at 106 k-points): 16 s on 16 vCPUs (Intel Xeon).", "r²SCAN single point with density of states (16 atoms, 162 k-points, 1,296-point k-mesh for the density of states): 21 s on 16 vCPUs (Intel Xeon).", "r²SCAN+SOC single point with density of states (16 atoms, 162 k-points, 1,296-point k-mesh for the density of states): 53 s on 16 vCPUs (Intel Xeon).", "Together these used 35 vCPU-minutes."]}}